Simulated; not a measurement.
{"formula": "BaTiIr", "space_group": "P4/nmm", "property": "relaxed structure and formation energy", "method": {"name": "r²SCAN", "program": "dft", "known_error": "On layered and molecular crystals in our tests, it missed measured formation enthalpies by 0.09 eV per atom on average, and without dispersion forces made volumes 4% too large. Its competing phases and elements may have used any of our builds. Put on one zero, their energies agreed within 0.13 meV per atom in nine of ten, but about one magnetic run in fifty ended in another state."}, "notes": ["The values with spin–orbit coupling rest on a further run, with no atom moved. All the others leave it out.", "The hull is built from a list of measured and predicted phases of these elements, in the same method. Most of those were relaxed by a learned potential and then loosely by DFT, which in a few left the potential's cell as it was.", "In our tests the cohesive energies of 22 transition metals missed by 0.4 eV per atom on average, and a compound carries its elements' errors in proportion.", "The states at the Fermi level are averaged over about 0.1 eV.", "Our list of phases has no other structure of this formula, so none was compared."], "caution": "Some of these results are doubtful; see the notes after them.", "structure": {"origin_choice": 2, "cell": {"a": 4.313, "c": 9.689}, "sites": [["Ba", "2c", 0.25, 0.25, 0.3036], ["Ti", "2a", 0.75, 0.25, 0], ["Ir", "2c", 0.25, 0.25, 0.8657]], "relaxed_in": "r²SCAN", "before_relaxation": {"source": "a guess, made by putting other elements into a known structure and scaling its cell", "space_group": "P4/nmm", "origin_choice": 2, "cell": {"a": 4.703, "c": 7.219}, "sites": [["Ba", "2c", 0.25, 0.25, 0.3689], ["Ti", "2a", 0.75, 0.25, 0], ["Ir", "2c", 0.25, 0.25, 0.8057]]}}, "values": {"formation_energy_eV_per_atom": -0.536, "energy_above_hull_meV_per_atom": 101, "cohesive_energy_eV_per_atom": 5.15, "band_gap_eV": 0.0, "states_at_fermi_level_per_eV_per_atom": 0.91, "unenhanced_sommerfeld_coefficient_mJ_per_K2_per_mol_of_atoms": 2.15, "density_g_per_cm3": 6.95, "volume_Å3_per_atom": 30.04, "magnetic_order": "none", "formation_energy_with_spin_orbit_eV_per_atom": -0.528, "band_gap_with_spin_orbit_eV": 0.0, "states_at_fermi_level_with_spin_orbit_per_eV_per_atom": 1.26, "dimensions_of_bonding": 2, "is_polar": false, "nearest_neighbours_Å": {"Ti–Ir": 2.52, "Ba–Ir": 3.46}, "neighbours": {"Ba": "4 Ir at 3.46 Å, 4 Ti at 3.65 Å and 4 Ba at 4.31 Å [1 more Ir at 4.24 Å]", "Ti": "4 Ir at 2.52 Å, 4 Ti at 3.05 Å and 4 Ba at 3.65 Å [distorted cuboctahedron]", "Ir": "4 Ti at 2.52 Å and 4 Ba at 3.46 Å"}, "lowest_mixture_of_other_formulas": [{"formula": "TiIr", "space_group": "Cmmm", "share_of_atoms": 0.667, "formation_energy_eV_per_atom": -0.957, "structure_is_from": "OQMD"}, {"formula": "Ba", "share_of_atoms": 0.333}], "energy_above_that_mixture_meV_per_atom": 101}, "notes_on_the_results": {"notes": ["DFT reaches this structure both by itself and after a learned potential has taken the relaxation's first steps. No distortion of lower symmetry was looked for, except any that an order of spins or orbitals brings, so the crystal may be unstable against one.", "The crystal's relaxation moved far from the starting structure.", "The strongest bonds, judged by their lengths, form layers, and the shortest contact between those is Ba–Ba at 4.88 Å.", "The formation energy is relative to bcc Ba, ω-Ti (lower in r²SCAN than its usual form) and fcc Ir.", "No lower state came from starting with parallel or opposed spins.", "Spin–orbit coupling's change in the states at the Fermi level is so large that it may come from a sharp peak in the density of states, and is then unreliable."]}, "run_times": {"relaxation_and_ground_state": ["The learned potential PET-MAD, first guess at the structure, which DFT may not use (6 atoms): 17 s on 4 vCPUs (AMD EPYC).", "r²SCAN single point, 12 runs: from 9 s (6 atoms, 256 k-points, light settings) to 31 s (6 atoms, 256 k-points, spin-polarised, light settings) on 4 vCPUs (AMD EPYC), summing to 3.6 min.", "r²SCAN single point, 3 runs (12 atoms, 128 k-points, spin-polarised, light settings): 12 to 18 s each on 16 vCPUs (AMD EPYC), summing to 43 s.", "r²SCAN relaxation, 3 runs (6 atoms): from 15 s (486 k-points, 6 steps) to 17 s (216 k-points, spin-polarised, 7 steps) on 16 vCPUs (AMD EPYC), summing to 49 s.", "r²SCAN relaxation, 5 runs (6 atoms): from 9 s (100 k-points, 2 steps) to 33 s (96 k-points, spin-polarised, 11 steps) on 4 vCPUs (AMD EPYC), summing to 96 s.", "r²SCAN single point with band energies (6 atoms, 256 k-points, bands at 126 k-points): 14 s on 4 vCPUs (AMD EPYC).", "r²SCAN single point with density of states (6 atoms, 147 k-points, 1,176-point k-mesh for the density of states): 13 s on 4 vCPUs (AMD EPYC).", "r²SCAN+SOC single point with density of states (6 atoms, 147 k-points, 1,176-point k-mesh for the density of states): 18 s on 16 vCPUs (AMD EPYC).", "Together these used 53 vCPU-minutes."]}}